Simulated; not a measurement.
{"step": "H2O* → OH* + H*", "covered_by": "O*, 8 in the cell, or 7.5 a nm²", "face": "Rh(211)", "about": "Part of a network of reactions for the thermal atomic layer deposition of Rh on itself. The slab was cut from the crystal at rev-vdW-DF2's lattice (a = 3.811 Å), and is 8.4 Å thick, with its lowest 50% of atoms held. It has (111) terraces three atoms wide, between (100) steps. In rev-vdW-DF2's tests of this slab with Cl, CO and an adatom, a finer k-mesh than the energies' moved an energy of adsorption by up to 0.02 eV (1.3%), a wider cell (where the site was the same) by 0.006 eV (0.4%), and more held layers by 0.03 eV (1.7%), where the percentages are of those energies' mean size. The clean slab has no moment in rev-vdW-DF2, but r²SCAN+rVV10 has a magnetic state that is 2 meV an atom lower, which isn't used.", "method": "Plane-wave PAW DFT in our DFT code. rev-vdW-DF2 made the structures and vibrations, from starts that learned potentials proposed, and r²SCAN+rVV10, optB88-vdW and RPBE are single points on those structures. optB88-vdW is close kin to rev-vdW-DF2, so their agreement shows little. RPBE has no dispersion, so it binds large fragments too weakly, to the slab and to each other. A star marks what is adsorbed. Energies are electronic, with no zero-point energy unless they say so. PET-MAD ran with D3 dispersion. The slab is Rh72, with its lowest 36 atoms held, in a cell of 1.07 nm² by 25 Å, with a dipole correction. Its k-mesh is 2×2 shifted for structures and 3×3 for energies, which are extrapolated from a Gaussian smearing of 0.2 eV. Each energy had a search for lower electronic states. rev-vdW-DF2's also tested for a magnet, and the other methods have spin only where it found one. In a bond or a structure the slab's atoms are marked (s) and the layer's (l), and z is from the slab's highest atom under the layer alone. Atoms count as bonded within 1.22 times the sum of their covalent radii plus 0.1 Å, and hollows of different stacking aren't told apart. Wavenumbers are with the slab held still, so by the reduced mass the stretch of a bond to one of its atoms is too low, by up to about half where that atom is much the lighter. The layer is held still too, so the stretch of a heavy atom's bond to one of its light atoms can be several times too low. The layer's copies are spectators, and whatever the equation names is added to them. Every structure has that same count, which stay whole on the slab but are arranged anew, and its energy is taken against the layer alone, as its own search arranged it, which needn't be the lowest way. What is added can squeeze the spectators into the rest of a small cell, which can cost more than on a wide face at this coverage. Only a metal atom that is added, bare or in a complex, may bond to spectators, and not if one of its ligands is their like. Any other bond to one counts as another species, and so as another step. Whether such a layer would form, or last at a process's temperature, isn't tested here. Each reactant and product is at its lowest found, in a cell of its own with the whole layer.", "the_layer_alone_in_rev-vdW-DF2": {"copies_by_their_bonds": {"O to 3 Rh": 8}}, "search": "The learned potential PET-MAD began 18 scans and 40 guesses with the bonds half made, tried tops in 64 further arrangements of the spectators, and refined the lowest. DFT tried 3 of its lowest paths, and a lower one may exist. Moves between sites, of the spectators too, are taken to be faster than the step.", "known_errors": ["Against 15 barriers of small molecules on Ru, Rh, Ir and NiAl, derived from measurements (three are those of functionals that match molecular beams, one of them RPBE), the mean absolute error was 0.41 eV (46% of the mean size) in rev-vdW-DF2, 0.50 (55%) in r²SCAN+rVV10, 0.35 (39%) in optB88-vdW and 0.16 (18%) in RPBE. On average rev-vdW-DF2 put the 7 from the gas 0.56 eV (77%) too low, the 5 splittings on the surface 0.29 eV (31%) too low and the 3 recombinations 0.28 eV (22%) too high. In rev-vdW-DF2, 29 differences between them of over 0.2 eV (0.87 on average) were 58% off, and 86% had the right sign. So rev-vdW-DF2 missed our pass mark (0.2 eV and 25%, with differences under 50% off and 85% right in sign). RPBE met it. Trends between faces are barely tested. No measured case had a halogen, a precursor or a large ligand, or was on Mo or a silicide.", "That check is of clean faces. Among spectators only two values were checked, water's binding among O on Ru and CO's barrier to burning among O on Rh (with 0.44 of a layer, against the measured 0.5), and the mean absolute error was 0.18 eV (20% of the mean size) in rev-vdW-DF2, 0.33 (37%) in r²SCAN+rVV10, 0.18 (21%) in optB88-vdW and 0.27 (30%) in RPBE. These are too few for a pass.", "A lower arrangement may exist. A fragment that is no step's reactant has seldom had such a start.", "Of 161 random states and tops on covered faces, a search twice as long from another seed found one lower by over 0.1 eV for 29 (18%), by 1.12 eV at most, and only a higher one for 25. It found one for 1 of the 2 that had none.", "In 14 random cases with no spin in the narrower cells, VASP's r²SCAN+rVV10 gave the saddles' heights over their two ends within 0.008 eV of this program's on average (1.0% of their mean size), and 0.04 eV at worst."], "outcome": "The top is a saddle that was converged on DFT's forces, with a negative curvature along its mode. DFT relaxations from its two sides gave the structures before and after it. Those could stop at 0.05 eV/Å, so either may be a shelf and no true minimum.", "top_above_the_reactants_eV": {"covered": {"rev-vdW-DF2": 1.19, "r²SCAN+rVV10": 1.16, "optB88-vdW": 1.16, "RPBE": 1.42, "range": "0.26 eV, 21% of their mean size (0.03 eV without RPBE)"}, "clean": {"rev-vdW-DF2": 0.64, "r²SCAN+rVV10": 0.65, "optB88-vdW": 0.69, "RPBE": 0.86}}, "top_above_the_free_molecule_eV": {"covered": {"rev-vdW-DF2": 0.63, "r²SCAN+rVV10": 0.48, "optB88-vdW": 0.61, "RPBE": 1.3, "range": "0.82 eV, 109% of their mean size (0.15 eV without RPBE)", "signs": "agree"}, "clean": {"rev-vdW-DF2": -0.01, "r²SCAN+rVV10": -0.15, "optB88-vdW": 0.04, "RPBE": 0.63}}, "top_above_the_products_eV": {"covered": {"rev-vdW-DF2": 1.04, "r²SCAN+rVV10": 1.12, "optB88-vdW": 0.95, "RPBE": 1.11, "range": "0.17 eV, 16% of their mean size (0.17 eV without RPBE)"}, "clean": {"rev-vdW-DF2": 1.13, "r²SCAN+rVV10": 1.23, "optB88-vdW": 1.18, "RPBE": 1.26}}, "reaction_energy_eV": {"covered": {"rev-vdW-DF2": 0.15, "r²SCAN+rVV10": 0.04, "optB88-vdW": 0.21, "RPBE": 0.31, "range": "0.27 eV, 152% of their mean size (0.17 eV without RPBE)", "signs": "agree"}, "clean": {"rev-vdW-DF2": -0.49, "r²SCAN+rVV10": -0.58, "optB88-vdW": -0.49, "RPBE": -0.4}}, "rise_of_the_top_from_the_clean_face_eV": {"rev-vdW-DF2": 0.64, "r²SCAN+rVV10": 0.62, "optB88-vdW": 0.57, "RPBE": 0.66, "range": "0.09 eV, 14% of their mean size (0.07 eV without RPBE)", "signs": "agree"}, "rates": {"about": "By transition-state theory, at kT/h over the highest in free energy of the top and the two sides, with no tunnelling, diffusion or count of equivalent paths. Where two fragments meet, a constant is per site, and is to be multiplied by both coverages. The adsorbate's atoms vibrate harmonically on a rigid slab, with imaginary modes and those under 50 cm⁻¹ raised to that, which understates the entropy of what is loosely bound. They leave out the layer's own vibrations and the entropy of its arrangements.", "°C": [200, 300, 400], "forward": {"rev-vdW-DF2_zero_point_change_to_the_top_eV": -0.2, "rev-vdW-DF2_prefactor_over_the_top_at_300_°C_per_s": "1.1e+12", "log10_rate_constant_per_s": {"rev-vdW-DF2": [1.5, 3.3, 4.7], "r²SCAN+rVV10": [1.8, 3.6, 4.9], "optB88-vdW": [1.8, 3.6, 4.9], "RPBE": [-0.9, 1.3, 3.0], "range": [2.7, 2.3, 1.9], "range_without_RPBE": [0.3, 0.3, 0.2]}}, "backward": {"rev-vdW-DF2_zero_point_change_to_the_top_eV": -0.1, "rev-vdW-DF2_prefactor_over_the_top_at_300_°C_per_s": "8.9e+12", "log10_rate_constant_per_s": {"rev-vdW-DF2": [2.8, 4.7, 5.9], "r²SCAN+rVV10": [2.0, 4.0, 5.4], "optB88-vdW": [3.8, 5.5, 6.6], "RPBE": [2.1, 4.0, 5.4], "range": [1.8, 1.5, 1.2], "range_without_RPBE": [1.8, 1.5, 1.2]}}, "from_the_gas": {"about": "Of an ideal gas that is trapped at every collision, and then either leaves or takes this step, on 15 sites a nm². It assumes a free way to where the path begins, which may be a ready hole in the layer, so the real chance may be orders of magnitude lower.", "collisions_per_site_and_s_at_10_Pa": [19000.0, 17000.0, 16000.0], "log10_chance_per_collision_if_the_way_in_is_free": {"rev-vdW-DF2": [-8.6, -7.6, -6.9], "r²SCAN+rVV10": [-7.0, -6.3, -5.7], "optB88-vdW": [-8.4, -7.4, -6.7], "RPBE": [-15.8, -13.5, -11.9], "range": [8.8, 7.2, 6.2], "range_without_RPBE": [1.6, 1.3, 1.2]}}}, "in_rev-vdW-DF2": {"apart": {"H2O*": "O to 1 Rh", "H*": "H to 2 Rh", "OH*": "O to 2 Rh"}, "along_the_path": {"before": {"eV_against_the_top_on_the_structures_mesh": -1.1, "parting_O1–H3_Å": 0.98, "bonded": "O to 1 Rh"}, "top": {"eV_against_the_top_on_the_structures_mesh": 0.0, "parting_O1–H3_Å": 1.5, "bonded": "O to 2 Rh; H to 1 Rh"}, "after": {"eV_against_the_top_on_the_structures_mesh": -0.38, "parting_O1–H3_Å": 2.41, "bonded": "O to 2 Rh; H to 3 Rh"}}, "at_the_top": {"bonds_to_the_slab_Å": {"O1–Rh(s)": [2.16, 2.26], "H3–Rh(s)": [1.74]}, "own_bonds_Å": {"O1–H2": 0.98}, "bader_charge_e": -0.24, "bader_charges_e": {"O1": -0.99, "H2": 0.56, "H3": 0.19}, "work_function_eV": {"the_layer_alone": 5.71, "with_it": 5.37}, "wavenumbers_cm-1": "704i 198 305 456 494 579 629 847 3587", "to_the_nearest_spectators_Å": ["H3–O(l) 2.65", "O1–O(l) 2.79", "O1–O(l) 2.81"], "structure_Å": "O1 0.00 0.00 1.03; H2 0.12 0.02 2.00; H3 0.72 1.00 0.17; Rh(s) -2.03 -0.37 0.09; Rh(s) 0.22 -1.92 0.07; Rh(s) 1.53 2.17 -0.84; O(l) 2.46 2.91 0.74; O(l) -2.15 1.53 0.12; O(l) -1.69 -2.22 0.68"}}, "run_times": ["a search for a fragment's layers with the learned potential PET-MAD (97 atoms): 5,657 s on 16 vCPUs (AMD EPYC).", "anneals by molecular dynamics, and relaxations with a learned potential, and not DFT (80 atoms): 47 s on one shared H100.", "relaxations with a learned potential, and not DFT (80 atoms): 1 s on one shared H100.", "rev-vdW-DF2 relaxation of a slab in our DFT code, 4 runs (80 atoms): 91 to 134 s each on 16 vCPUs (AMD EPYC).", "rev-vdW-DF2 single point on a slab in our DFT code, with a search for lower electronic states, 3 runs (80 to 83 atoms): 40 to 693 s each on 16 vCPUs (AMD EPYC, Intel Xeon).", "a search for a fragment's poses with the learned potential PET-MAD (75 atoms): 147 s on 16 vCPUs (AMD EPYC).", "a search for a step's saddles with the learned potential PET-MAD, 2 runs (75 to 83 atoms): 1,106 to 1,135 s each on 16 vCPUs (Intel Xeon).", "a search for a fragment's poses among spectators with the learned potential PET-MAD (83 atoms): 305 s on 16 vCPUs (Intel Xeon).", "rev-vdW-DF2 search for a saddle and its ends in our DFT code, with the learned potential PET-MAD choosing the steps (83 atoms): 763 s on 16 vCPUs (AMD EPYC).", "r²SCAN+rVV10 single point on a slab in our DFT code, with a search for lower electronic states, 2 runs (80 to 83 atoms): 245 to 277 s each on 16 vCPUs (AMD EPYC).", "optB88-vdW single point on a slab in our DFT code, with a search for lower electronic states, 2 runs (80 to 83 atoms): 72 to 258 s each on 16 vCPUs (AMD EPYC, Intel Xeon).", "RPBE single point on a slab in our DFT code, with a search for lower electronic states, 2 runs (80 to 83 atoms): 35 to 46 s each on 16 vCPUs (AMD EPYC).", "rev-vdW-DF2 force constants of an adsorbate by finite differences in our DFT code (83 atoms): 399 s on 16 vCPUs (Intel Xeon)."]}